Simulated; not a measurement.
{"formula": "Mn3Cr(PO4)6", "space_group": "R3", "property": "orbital make-up of the electronic states", "method": {"name": "r²SCAN+U (U = 1.7 eV on Mn and 1 eV on Cr), with Löwdin's projections of the states", "program": "our DFT code", "known_error": "In our tests on eleven compounds of Cr to Ni, VASP's U, which acts on other orbitals than our DFT code's, gave the d states 1 to 9 points more of the valence edge, in one made the lowest empty state another band's, and moved the d states' centre up by up to 0.4 eV and the anion's p down by up to 0.6 in the five where those were compared, while another choice of orbitals often changes a share by 10 to 60% of itself."}, "notes": ["Our DFT code projects the states on free atoms' orbitals, made orthogonal by Löwdin's method, and our own script averages over energy, so counts and shares are approximate.", "A shell's centre is the mean energy of the middle 80% of its filled states, over all its element's atoms, and its marks are the means around their 10% and 90% points. Its count includes its share of the bonds, so a formally empty shell has one too.", "What a shell has below the lowest energy that is counted, as in the 2s bands of N, O and F, is left out, so its count can be short.", "Energies are from the valence-band top, and states are counted down to −12 eV. A shell may have gaps between its marks, so its centre is a mean and needn't be a level. Weight in a distant band can pull a mark far out, and the centre too.", "The U lowers the filled states of the shell that it acts on and raises the empty ones, so these figures depend on its size.", "The shares of the highest filled and the lowest empty state are means over any states that are degenerate with them. Those within 0.3 eV can differ, since a flatter band nearby can outweigh that state.", "The rest of the states lies in shells that aren't named, such as most elements' outer s, or in no orbital, as between the atoms. Most metals' empty p shells aren't projected on, so their neighbours' counts and shares take in part of that weight.", "The remaining notes are on the crystal's structure and ground state.", "In our tests on oxides, the gap in r²SCAN with a U missed measured ones by 0.5 eV on average, and was about as often too wide as too narrow.", "r²SCAN+U can choose the wrong magnetic order, or give one to a crystal that really has none."], "caution": "The crystal's structure or ground state is in some doubt; see the notes after the results.", "values": {"filled_shells": {"Mn 3d": {"electrons_per_atom": 4.7, "centre_eV": -4.19, "lower_mark_eV": -6.6, "upper_mark_eV": -1.2}, "Cr 3d": {"electrons_per_atom": 3.9, "centre_eV": -4.32, "lower_mark_eV": -7.9, "upper_mark_eV": -1.2}, "P 3p": {"electrons_per_atom": 1.0, "centre_eV": -5.15, "lower_mark_eV": -6.8, "upper_mark_eV": -2.0}, "O 2p": {"electrons_per_atom": 4.9, "centre_eV": -2.98, "lower_mark_eV": -6.9, "upper_mark_eV": -0.5}}, "shares_within_0.3_eV_of_the_valence_band_top_percent": {"O 2p": 95, "Mn 3d": 3, "Cr 3d": 1, "the rest": 1}, "shares_within_0.3_eV_of_the_conduction_band_bottom_percent": {"O 2p": 53, "Cr 3d": 39, "Mn 3d": 3, "P 3p": 1, "the rest": 4}, "shares_of_the_highest_filled_state_percent": {"O 2p": 97, "Mn 3d": 1, "the rest": 1}, "shares_of_the_lowest_empty_state_percent": {"O 2p": 48, "Cr 3d": 41, "Mn 3d": 6, "P 3p": 1, "the rest": 5}, "other_spins_edge_below_the_valence_band_top_eV": 0.04, "other_spins_edge_above_the_conduction_band_bottom_eV": 1.1, "top_and_bottom_have_opposite_spins": false}, "structure": {"cell": {"a": 8.093, "c": 21.355}, "sites": [["Mn", "3a", 0, 0, 0], ["Mn", "3a", 0, 0, 0.2152], ["Mn", "3a", 0, 0, 0.5082], ["Cr", "3a", 0, 0, 0.7213], ["P", "9b", 0.0004, 0.7216, 0.1116], ["P", "9b", 0.002, 0.2859, 0.6091], ["O", "9b", -0.0001, 0.8089, 0.0488], ["O", "9b", 0.0313, 0.1983, 0.9484], ["O", "9b", 0.0857, 0.2179, 0.5573], ["O", "9b", 0.0927, 0.2234, 0.265], ["O", "9b", 0.1474, 0.4818, 0.3381], ["O", "9b", 0.1621, 0.6839, 0.4371], ["O", "9b", 0.1983, 0.7519, 0.1234], ["O", "9b", 0.202, 0.7528, 0.8309]], "relaxed_in": "r²SCAN+U (U = 1.7 eV on Mn and 1 eV on Cr)", "starting_structure": "a calculated one from the Alexandria database"}, "ground_state": {"method": "r²SCAN+U", "program": "our DFT code", "energy_above_hull_meV_per_atom": 69, "magnetic_order": "ferromagnetic", "kind_of_order_is_decided_in_this_method": false}, "notes_on_the_results": {"notes": ["The remaining notes are on the crystal's structure and ground state.", "The magnetic order is undecided, since the lowest states are too close to rank with confidence.", "The electrons with a U may settle in several states, and this is the lowest that a search found in this cell."]}, "run_times": {"this_property": ["Our DFT code, r²SCAN+U single point with density of states (34 atoms, 5×5×5 k-mesh, 9×9×9 k-mesh for the density of states, spin-polarised): 4.7 min on 16 vCPUs (AMD EPYC)."]}}